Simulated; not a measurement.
{"property": "core-level binding energies and their shifts (XPS)", "surface": "bare Ir(111)", "species": "SiF2 (silicon difluoride), adsorbed whole. Its Si is bonded to 2 Ir of the surface.", "structure_from": "r²SCAN+rVV10 in our DFT code relaxed it, after a search with a learned potential. It's the lowest structure found in which the adsorbate stays whole, and its reactions, which may lead lower, weren't searched for. In that functional it lies at -3.67 eV from the clean slab and the free adsorbate.", "series": ["Core levels after adsorption of SiF2 on the close-packed faces of bare metals, changing the metal"], "slab": "The slab was cut from the bulk crystal, with 4 atomic layers. The lowest 2 are held at the bulk's places. Here its cell has 64 Ir, Si and 2 F in all, on 1.02 nm², which makes 0.98 of the added species per nm².", "definition": "A binding energy is the energy that takes one electron out of that atom's core shell, with the other electrons relaxed and the nuclei held, as in the main line of an X-ray photoelectron spectrum (XPS). It counts from the Fermi level. For a shift from a gas, the clean face's work function is added. A shift is this line less the other, so that a positive one is a higher binding energy. Its initial-state part is the change in the depth of the shell's Kohn–Sham level without a hole, and its final-state part is the rest, which is negative where the hole is better screened. Satellites, multiplets and vibrations are left out.", "method": "Plane-wave PAW DFT in VASP 6.6.1, in r²SCAN, RPBE and PBEsol, all on that one structure, with a cutoff of 450 eV, real-space projectors, Gaussian smearing of 0.15 eV, a shifted 3×3 mesh, and the Coulomb kernel cut off across the vacuum. The PAW files are Ir, Si_GW and F. Each energy is the difference of two self-consistent total energies, with and without the hole (ΔSCF). The hole is spherical and has no spin, and the rest of the core is frozen. The runs have no spin. The electron goes to the Fermi level. Our own classical correction, for a charge and its mirror image with the calculated dipole, takes out the repulsion of the hole's periodic images. Charges are Bader's, from critic2, and count the hole's own. They're only a rough guide to a shift, since a hole makes its atom's basin swell, and the border between two atoms of one element moves easily. So a species' gain of Bader electrons overstates what the hole draws from the slab, most of all where its atom is bonded to the surface. A bond here is a distance within about 0.4 Å of the sum of two covalent radii.", "scale": "The calculation gives only differences, so each functional is made to match one measured line of each element, which no shift depends on: Si 2p3/2 at 107.1 eV in SiH4 gas (our estimate from the 107.3 eV that Ozaki et al., 2016 give for Si 2p, which we take for the doublet's centre); F 1s at 694.31 eV in HF gas (as given by Beach, 1985); Ir 4f7/2 at 60.8 eV from the Fermi level in iridium (as given by the X-Ray Data Booklet).", "known_errors": "Our lab check was on faces of metals, clean and with atoms or small molecules. r²SCAN missed 19 measured shifts of the substrate's own top atoms by 0.07 eV on average, or 20% of their mean size (RPBE by 0.06 eV and PBEsol by 0.06 eV), and by 0.1 at most, and had the right sign in 15 of the 15 of 0.2 eV or more. It missed 34 binding energies by 0.20 eV on average, or 0.05% (RPBE by 0.26 eV and PBEsol by 0.27 eV), and by 0.7 at most. In a change of those from one species or surface to another it missed by 0.29 eV, or 23% of the changes' mean size. That met our own marks. It had no case like this one, with such a species on this sort of substrate, so these values' errors may be larger. On the molecules by which we chose the PAW files, r²SCAN's shifts differed on average from those of all-electron PySCF, whose whole core relaxes, by 0.18 eV for Si (7%; 6 molecules; 0.11 eV in the final-state part alone) and 0.03 eV for F (3%; 8 molecules; 0.01 eV in the final-state part alone). No all-electron calculation has tested the frozen core of Ir. In tests on Al, Cu or Ru, a line moved by 0.02 eV on average and 0.07 at most with the holes twice as far apart, at the same coverage (6 holes, in PBEsol); by 0.01 eV on average and 0.02 at most with a finer k-mesh (6 holes, in PBEsol); by 0.04 eV on average and 0.14 at most with a cutoff of 600 eV and exact projectors (6 holes, in r²SCAN). At the top of a tall species the holes' distance moved one by 0.11 eV. No thicker slab of a metal was tested. No shift of a surface species from a free molecule was checked against measurements, and such a one also has the error of the face's vacuum level. The lines are for this coverage, and include the field of the species in the other cells. In three PBEsol tests outside metals, a quarter of the coverage moved a line by 0.14 to 0.37 eV, or 14 to 27% of the species' change to the vacuum level. A line also depends on its structure: bonds 0.02 Å shorter moved one molecule's Hf 4f by 0.22 eV.", "substrate": {"about": "Its own lines are of a hole in a supercell of 64 atoms of the bulk crystal, at the slab's calculated lattice. The scales' crystals have lattices of their own, so even a pure metal's line can differ a little from the one that sets its scale.", "binding_energy_eV": {"Ir 4f7/2": {"r²SCAN": 60.81, "RPBE": 60.81, "PBEsol": 60.81}}, "clean_face's_work_function_eV": {"r²SCAN": 5.56, "RPBE": 5.35, "PBEsol": 5.64}, "work_function_with_the_species_in_r²SCAN_eV": 5.94}, "lines": [{"line": "Si 2p3/2", "atom": "Si1", "which_is": "Si in SiF2, bonded to 2 F, and to 2 Ir of the surface", "atoms_like_it_with_itself": 1, "bond_lengths_ang": {"F": [1.59, 1.59], "surface Ir": [2.33, 2.33]}, "height_over_the_clean_face's_outermost_heavy_atom_ang": 2.0, "binding_energy_eV": {"r²SCAN": 100.6, "RPBE": 100.58, "PBEsol": 100.6}, "shifts": [{"from": "free SiF2's Si bonded to 2 F", "eV": {"r²SCAN": -4.04, "RPBE": -4.1, "PBEsol": -3.94}, "initial-state_part_in_r²SCAN_eV": 0.23, "final-state_part_in_r²SCAN_eV": -4.27}], "in_r²SCAN": {"bader_charge_without_and_with_the_hole_e": [2.49, 1.67], "species'_gain_of_bader_electrons_with_the_hole": 1.66, "correction_for_the_hole's_images_already_included_eV": -0.01}}, {"line": "F 1s", "atom": "F2", "which_is": "F in SiF2, bonded to Si", "atoms_like_it_with_itself": 2, "bond_lengths_ang": {"Si": [1.59]}, "height_over_the_clean_face's_outermost_heavy_atom_ang": 3.0, "binding_energy_eV": {"r²SCAN": 685.0, "RPBE": 684.96, "PBEsol": 684.98}, "shifts": [{"from": "free SiF2's F bonded to Si", "eV": {"r²SCAN": -2.66, "RPBE": -2.73, "PBEsol": -2.59}, "initial-state_part_in_r²SCAN_eV": -0.14, "final-state_part_in_r²SCAN_eV": -2.52}], "in_r²SCAN": {"bader_charge_without_and_with_the_hole_e": [-0.84, -0.06], "species'_gain_of_bader_electrons_with_the_hole": 0.79, "correction_for_the_hole's_images_already_included_eV": -0.08}}, {"line": "Ir 4f7/2", "atom": "Ir3", "which_is": "surface Ir bonded to 9 Ir, and to Si of the species", "atoms_like_it_with_itself": 2, "bond_lengths_ang": {"Ir": "2.67 to 2.80", "species Si": [2.33]}, "height_over_the_clean_face's_outermost_heavy_atom_ang": 0.1, "binding_energy_eV": {"r²SCAN": 60.39, "RPBE": 60.39, "PBEsol": 60.39}, "shifts": [{"from": "the substrate's own line", "eV": {"r²SCAN": -0.41, "RPBE": -0.42, "PBEsol": -0.42}, "initial-state_part_in_r²SCAN_eV": -0.55, "final-state_part_in_r²SCAN_eV": 0.14}], "in_r²SCAN": {"bader_charge_without_and_with_the_hole_e": [-0.51, -0.62], "correction_for_the_hole's_images_already_included_eV": 0.0}}], "agreement_of_the_functionals": {"shifts_whose_sign_they_agree_on": 3, "shifts_whose_sign_they_disagree_on": 0, "their_mean_span": "0.11 eV, or 4% of the shifts' mean size"}, "clean_face's_top_atoms'_binding_energies_in_r²SCAN_eV": ["Ir bonded to 9 Ir, 0.0 Å deep: 60.34", "Ir bonded to 12 Ir, 2.2 Å deep: 60.96"], "structure": {"about": "In Å, with z along the outward normal. The atoms with lines are numbered, and the rest of the species and the slab's nearest atoms follow.", "cell_ang": [[10.844, 0.0, 0.0], [-5.422, 9.391, 0.0], [0.0, 0.0, 20.0]], "atoms": ["Si1 0.00 0.00 0.00", "F2 1.06 0.61 1.02", "Ir3 0.73 -1.20 -1.86", "F -1.08 -0.63 0.99", "Ir -0.67 1.23 -1.86", "Ir 2.06 -3.51 -1.96", "Ir 3.42 -1.17 -1.96", "Ir -0.65 -3.52 -1.96", "Ir 0.70 -2.73 -4.14", "Ir 2.05 -0.38 -4.12", "Ir -0.64 -0.37 -4.11", "Ir 2.09 1.20 -1.96", "Ir -2.05 -1.18 -1.95"]}, "run_times": ["the ground state of a slab in VASP, in PBEsol and then RPBE and then r²SCAN (67 atoms): 1,386 s on 16 vCPUs (AMD EPYC).", "a core hole of a slab in VASP, in PBEsol and then RPBE and then r²SCAN, 3 runs (67 atoms): 2,202 to 2,616 s each on 16 vCPUs (AMD EPYC)."]}